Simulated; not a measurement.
{"formula": "Ba2Cu(BO3)2", "space_group": "C2/m", "property": "band gap and magnetic moments under pressure", "method": {"name": "r²SCAN, from cells of slightly less and more volume with the shape and atoms relaxed, at 0 K", "program": "dft", "known_error": "In our tests of r²SCAN on nine mostly stiff crystals without moments, the gap's dE/d ln V was on average 1.0 eV from the measured one and its dE/dP 7 meV per GPa, though a soft crystal's error per GPa can be many times that, and those tests say nothing of a magnet's slopes."}, "notes": ["The remaining notes are on the crystal's structure and ground state.", "r²SCAN can choose the wrong magnetic order, or give one to a crystal that really has none."], "caution": "Some of these results are doubtful; see the notes after them.", "structure": {"cell": {"a": 10.695, "b": 5.044, "c": 6.171, "beta": 115.59}, "sites": [["Ba", "4i", 0.1945, 0, 0.6961], ["Cu", "2a", 0, 0, 0], ["B", "4i", 0.4816, 0, 0.2233], ["O", "4i", 0.3447, 0, 0.1709], ["O", "8j", 0.0561, 0.2644, 0.255]], "relaxed_in": "r²SCAN", "starting_structure": "a calculated one from the Alexandria database"}, "values": {"gap_slope_with_pressure_meV_per_GPa": 11.8, "gap_slope_with_log_volume_eV": -0.66, "least_direct_gap_slope_with_log_volume_eV": -0.59, "log_moment_slope_with_log_volume": -0.02, "hydrostatic_bulk_modulus_GPa": 56.2}, "ground_state": {"method": "r²SCAN", "program": "dft", "energy_above_hull_meV_per_atom": 6, "band_gap_eV": 1.79, "magnetic_order": "antiferromagnetic"}, "notes_on_the_results": {"notes": ["With 2% less and more volume (steps of 0.02 in ln V), and the shape and atoms relaxed, in the same magnetic order, the pressure changes by +1.13 and −1.12 GPa, which is a bulk modulus of 56.2 GPa. Each 1% of volume changes a by 0.77%, b by 0.00% and c by 0.54%, and the angles too.", "The r²SCAN gap changes by +11 meV when squeezed and by −15 meV when stretched, so dE/d ln V is −0.66 eV and dE/dP is 11.8 meV per GPa.", "The least direct gap changes by +12 meV when squeezed and by −11 meV when stretched, so its dE/d ln V is −0.59 eV and its dE/dP is 10.5 meV per GPa.", "The integral of the spin density's size, which is 0.09 μB per atom, changes by +0.02% when squeezed and by −0.05% when stretched, so d ln m/d ln V is −0.02.", "A slope of under 1 eV in the volume is within the method's error, so even its sign is unsure.", "The remaining notes are on the crystal's structure and ground state.", "The crystal lies 6 meV per atom above another structure of this formula, one from the Materials Project in space group Pnma.", "Without a U, the gap in r²SCAN of a compound with moments on an open d shell can be several times too narrow."]}, "run_times": {"this_property": ["r²SCAN relaxation in a fixed cell, 9 runs (22 atoms, 144 k-points, spin-polarised): from 35 s (1 step) to 88 s (6 steps) on 16 vCPUs (AMD EPYC), summing to 9.6 min.", "r²SCAN single point with band energies, 3 runs (22 atoms, 144 k-points, spin-polarised): from 19 s (bands at 37 k-points) to 46 s (bands at 83 k-points) on 16 vCPUs (AMD EPYC), summing to 1.7 min.", "Together these used 3.0 vCPU-hours."]}}